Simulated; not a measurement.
{"formula": "Mg2Cd3Se5", "space_group": "I-4m2", "property": "point defect", "of": {"defect": "Li on Mg's site"}, "method": {"name": "DD-RSH-CAM supercell at one k-point, with the atoms held where r²SCAN+rVV10 left them after a search in PBEsol, and corrected for its size", "program": "VASP 6.6.1, with our DFT code for the band gap and the permittivities, and pydefect 0.10.1 for the correction", "known_error": "Four deep acceptors' levels were 0.4 to 1.2 eV deeper than measured."}, "notes": ["Charges from +1 to −1 were calculated, in a supercell of 50 atoms whose images lie 9.6 Å apart. There, at one mean-value k-point, away from Γ, VASP relaxed ten defect structures with PBEsol, and then, with r²SCAN+rVV10, the best at each charge that the defect held. A relaxation stops, often at its first step in the second functional, once it is predicted to gain under 4 meV more in the first or 8 meV in the second, and that gain is counted. One that runs out of steps may have up to 50 meV left. The size correction (after Kumagai and Oba) uses a static permittivity of 8.2 to 8.4 by axis.", "This Li has no valence electron left to give once the defect's charge is −1, so at +1 the further holes are on the host's atoms. Only the nearest neighbours are listed, so longer bonds may be left out.", "The remaining notes are on the crystal's structure and ground state.", "The gap in r²SCAN+rVV10 is typically 20 to 30% too narrow, by our tests."], "caution": "Some of these results are doubtful; see the notes after them.", "structure": {"cell": {"a": 4.272, "c": 30.034}, "sites": [["Mg", "4e", 0, 0, 0.4008], ["Cd", "2a", 0, 0, 0], ["Cd", "4e", 0, 0, 0.1984], ["Se", "2c", 0, 0.5, 0.25], ["Se", "4f", 0, 0.5, 0.0518], ["Se", "4f", 0, 0.5, 0.6466]], "relaxed_in": "r²SCAN+rVV10", "starting_structure": "a calculated one, made by putting other elements into a structure from the Materials Project or the Crystallography Open Database and relaxing it with the learned potential PET-OMat"}, "values": {"host_band_gap_eV": 2.92, "stable_charges": [1, -1], "further_charges_may_be_stable": true, "transition_levels": [{"charges": "+1/-1", "above_valence_band_eV": 0.75, "below_conduction_band_eV": 2.17}]}, "ground_state": {"method": "r²SCAN+rVV10", "program": "our DFT code", "energy_above_hull_meV_per_atom": 12, "magnetic_order": "none"}, "notes_on_the_results": {"notes": ["VASP then ran DD-RSH-CAM on three of the defect's structures and on the perfect cell, with the atoms held. Those are the states that were stable in r²SCAN or might become so, and the hybrid hasn't tested any other charge. The valence-band top is the perfect cell's highest level, moved by r²SCAN's step from its k-point to the true top, and the gap of 2.9 eV is DD-RSH-CAM's by our DFT code. DD-RSH-CAM's share of exact exchange falls from 100% at short range to 18% at long range, which is the inverse of the crystal's electronic permittivity, and is half way between at 0.4 Å.", "As the Fermi level rises through the gap, the defect's charge goes from +1 to −1. (+1/−1) lies 0.75 eV above the valence-band top and 2.17 eV below the conduction-band bottom. It takes more than one electron at once (negative U), and there the charge 0 lies 0.27 eV higher.", "Counting from the valence-band top, the study from r²SCAN+rVV10's energies, in HSE06's gap of 2.3 eV, has (0/−1) at 0.40 eV. That puts (0/−1) 1.85 eV below HSE06's conduction-band bottom. That study's energy at a charge of 0 isn't plain r²SCAN's, whose self-interaction tends to spread a carrier. The trapped hole's energy is taken from its orbital, as calculated in the same structure without that carrier.", "At a charge of −1, it has 4 Se at 2.52 Å, where Mg had 4 Se at 2.57 Å. At a charge of +1, it has 4 Se at 2.40 to 2.55 Å, where Mg had 4 Se at 2.57 Å, and lies 0.5 Å off the site, and 2 Se atoms have moved 0.9 Å off their sites, and two Se have formed a bond of 2.43 Å.", "With self-interaction taken out, the study in r²SCAN traps a hole 0.40 eV from the valence-band top, at a charge of 0. Methods can differ by half an eV or more on such a carrier, even on one structure.", "No starting structure put a second hole into the first one's distortion, so a state with two may lie lower than any here, which would deepen its level or add one."]}, "run_times": {"this_property": ["Our DFT code, r²SCAN DFPT permittivity and Born charges with their ground state (10 atoms, 81 k-points, further k-points of its own for the field's response): 44 s on 16 vCPUs (AMD EPYC).", "Our DFT code, RPA@r²SCAN dielectric matrix at one q-point with its ground state (10 atoms, 9 k-points, 1,143 empty bands, 150 eV screening cutoff): 61 s on 16 vCPUs (AMD EPYC).", "Our DFT code, DD-RSH-CAM single point (10 atoms, 49 k-points): 64 s on 16 vCPUs (AMD EPYC).", "Our DFT code, r²SCAN single point, 2 runs (10 atoms): 13 s (49 k-points) and 19 s (144 k-points) on 4 vCPUs (AMD EPYC).", "Our DFT code, r²SCAN single point with band energies, 2 runs (10 atoms, 49 k-points): 12 s (bands at 3 k-points) and 20 s (bands at 33 k-points) on 4 vCPUs (AMD EPYC).", "Our DFT code, HSE06 single point (10 atoms, 49 k-points): 53 s on 16 vCPUs (AMD EPYC).", "Our DFT code, r²SCAN single point with band energies (10 atoms, 81 k-points, bands at 4 k-points): 10 s on 4 vCPUs (Intel Xeon 6975P-C).", "Our DFT code, r²SCAN DFPT Γ-point phonons, permittivity and Born charges with their ground state (10 atoms, 81 k-points, further k-points of its own for the field's response): 3.2 min on 4 vCPUs (Intel Xeon 6975P-C).", "pydefect, finite-size charge corrections, 17 runs: 2 to 4 s each on 4 vCPUs (AMD EPYC), summing to 45 s.", "Its runs, timed or not, include those on the perfect crystal, and the semilocal search for the defect's structures."]}}